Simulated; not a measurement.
{"formula": "VPd", "space_group": "P4/mmm", "property": "relaxed structure and formation energy", "method": {"name": "r²SCAN", "program": "dft", "known_error": "On magnetic metals in our tests, it missed measured formation enthalpies by 0.08 eV per atom and volumes by 2% on average. Its competing phases and elements may have used any of our builds. Put on one zero, their energies agreed within 0.13 meV per atom in nine of ten, but about one magnetic run in fifty ended in another state."}, "notes": ["A learned potential took the relaxation's first steps, and DFT finished it. No distortion of lower symmetry was looked for, except any that an order of spins or orbitals brings, so the crystal may be unstable against one.", "The hull is built from a list of measured and predicted phases of these elements, in the same method. Most of those were relaxed by a learned potential and then loosely by DFT, which in a few left the potential's cell as it was.", "In our tests the cohesive energies of 22 transition metals missed by 0.4 eV per atom on average, and a compound carries its elements' errors in proportion.", "The states at the Fermi level are averaged over about 0.1 eV.", "The formation energy is relative to bcc V and fcc Pd (ferromagnetic in r²SCAN, unlike the real metal; the moments lower that metal by about 10 meV per Pd atom).", "r²SCAN can give a metal moments that are too large, or that the real one lacks, and can choose the wrong order.", "r²SCAN's large moments on V made several metals' volumes over 5% too large in our tests."], "caution": "Some of these results are doubtful; see the notes after them.", "structure": {"cell": {"a": 2.736, "c": 3.869}, "sites": [["V", "1a", 0, 0, 0], ["Pd", "1d", 0.5, 0.5, 0.5]], "relaxed_in": "r²SCAN", "before_relaxation": {"source": "a calculated one from the Alexandria database", "space_group": "P4/mmm", "cell": {"a": 2.69, "c": 3.929}, "sites": [["V", "1a", 0, 0, 0], ["Pd", "1d", 0.5, 0.5, 0.5]]}}, "values": {"formation_energy_eV_per_atom": -0.223, "energy_above_hull_meV_per_atom": 37, "cohesive_energy_eV_per_atom": 4.61, "band_gap_eV": 0.0, "states_at_fermi_level_per_eV_per_atom": 1.09, "unenhanced_sommerfeld_coefficient_mJ_per_K2_per_mol_of_atoms": 2.58, "density_g_per_cm3": 9.02, "volume_Å3_per_atom": 14.48, "magnetic_order": "antiferromagnetic", "kind_of_order_is_decided_in_this_method": true, "net_moment_μB_per_formula_unit": 0.0, "dimensions_of_bonding": 3, "is_polar": false, "nearest_neighbours_Å": {"V–Pd": 2.74}, "neighbours": {"V": "8 Pd at 2.74 Å and 4 V at 2.74 Å [cuboctahedron]", "Pd": "8 V at 2.74 Å and 4 Pd at 2.74 Å [cuboctahedron]"}, "lowest_mixture_of_other_formulas": [{"formula": "V3Pd2", "space_group": "I4/mmm", "share_of_atoms": 0.625, "formation_energy_eV_per_atom": -0.228, "structure_is_from": "OQMD"}, {"formula": "VPd2", "space_group": "Immm", "share_of_atoms": 0.375, "formation_energy_eV_per_atom": -0.314, "structure_is_from": "the Materials Project"}], "energy_above_that_mixture_meV_per_atom": 37}, "notes_on_the_results": {"notes": ["Only estimates put some other structures of this formula higher, so one may still be lower. They rest partly on a stored DFT result in the DFT code's r²SCAN, and partly on a structure that a learned potential relaxed, and DFT didn't. The nearest are in space groups P4/nmm and Pmma, and are estimated to lie about 25 and 30 meV per atom higher.", "The relaxed crystal is itself among the listed phases, one built by analogy with a form of VPt.", "In its magnetic order, a distortion strains the crystal by up to 0.8%, which is averaged out in the structure that is given."]}, "run_times": {"relaxation_and_ground_state": ["The learned potential PET-OMat, first guess at the structure, which DFT may not use (2 atoms): 12 s on 4 vCPUs (Intel Xeon).", "r²SCAN single point, 23 runs: from 3 s (2 atoms, 1,936 k-points, light settings) to 19 s (8 atoms, 512 k-points, spin-polarised, light settings) on 4 vCPUs, summing to 2.6 min.", "r²SCAN relaxation, 9 runs: from 6 s (2 atoms, 3,042 k-points, 6 steps) to 79 s (4 atoms, 3,888 k-points, spin-polarised, 6 steps) on 4 vCPUs, summing to 5.0 min.", "r²SCAN single point with band energies (4 atoms, 3,888 k-points, bands at 553 k-points, spin-polarised): 74 s on 4 vCPUs (AMD EPYC).", "Together these used 36 vCPU-minutes."]}}